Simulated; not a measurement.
{"property": "capture of carriers at a defect's level", "host": "silicon", "formula": "Si", "space_group": "Fd-3m", "defect": "Au on a site of Si next to an interstitial Mn", "symbol": "Au_Si–Mn_i", "level": "(0/-1)", "series": ["Capture at the levels of Au_Si–Mn_i in silicon", "Capture at the (0/-1) level of Au_Si in silicon, alone and with a neighbouring defect", "Capture at the (0/-1) level of Mn_i in silicon, alone and with a neighbouring defect"], "method": "Every value is calculated by DFT, and not measured, in our plane-wave PAW DFT code. Each is under its method's name: the screened hybrid HSE06; DD-r²SCAN, which is r²SCAN with a share of 1/ε∞ = 0.089 of unscreened exact exchange; the middle-range hybrid HISS; or plain r²SCAN, whose gap is too narrow. The cell has 216 sites, on r²SCAN's lattice, with a shifted 2×2×2 k-mesh and smooth cutoffs centred on 360 eV (HSE06 and HISS) and 480 eV (DD-r²SCAN and r²SCAN). Each charge's start came from a search of many sites, shapes and spins in r²SCAN and HSE06, on an earlier build. HSE06 relaxed those starts. To find two states that a downhill path joins, one charge's structure is then given the other charge and relaxed. Each method relaxed both states at those spins, and followed each along the line through the minima, with closed shells kept unpolarised. Lower electronic states were searched for at both minima's structures, and not at the other points. The points take a looser SCF tolerance than the default, which moved a test's energy by under 0.2 meV. Where the carrier leaves its orbital on the defect, the difference of the two curves is extended as a straight line. Levels have Kumagai and Oba's correction (Phys. Rev. B 89, 195205), and count from that method's own band edges. Cross-sections follow Alkauskas, Yan and Van de Walle (Phys. Rev. B 90, 075202), on each method's anharmonic curves. All take HSE06's electron–phonon coupling with the bands within 26 meV of the edge, uncorrected for the cell's charge, and a point charge's Sommerfeld factor at HSE06's harmonic mean mass. That analysis is by our own code. There is no spin–orbit coupling, dispersion term, vibrational entropy or narrowing of the gap by vibrations.", "lab_check": {"result": "This kind missed most of the marks that were set before it was compared with measurements. Only its levels passed. The figures are HSE06's, mostly for Si, Ge and GaN, and no gate oxide or silicon nitride was checked.", "levels": "Passed in HSE06 and DD-r²SCAN, and missed in the other two. 55 of 57 were found, and missed by 0.13 eV on average (10% of the gap), and by up to 0.67. DD-r²SCAN's missed by 0.13, HISS's by 0.18 and r²SCAN's by 0.28. Differences within a host missed by 0.14 eV, which is 90% of their mean size, though those over 0.2 eV had the right sign in 93% of pairs. The only three in oxides (Ga₂O₃ and ZnO) were all about 0.4 eV too shallow (34 to 71% of their depth). HSE06's gaps of GaN and AlN are 8% too narrow, and the other hybrids' 5 to 16% too wide. Oxides' gaps may be further off.", "relaxation_energies": "Missed. 20 were too large by 0.17 eV on average (53% of the measured mean), as an offset and not a factor, and the other hybrids' were larger still. In GaN about 0.07 eV of that comes from how the measured ones are defined. Changes within a host were good to 28%, and those over 0.1 eV had the right sign in 96% of pairs. Ten phonon energies were 37% too low, largely as they leave out the ions beyond the cell.", "light": "Missed. All 16 energies were too low, by 0.45 eV on average (17%; DD-r²SCAN's missed by 12% and HISS's by 11%) and by up to 1.3 in ZnO, though changes over 0.2 eV within a host all had the right sign. Ten widths in GaN were within 11% on average, but their order was unreliable.", "cross_sections": "Missed badly. 30 of 44 got a value. The 16 that release under three times their relaxation energy were off by a median factor of 10, and by up to 10⁵. The other 14 were off by a median factor of about 6,000, and by up to 10¹⁰ or more, nearly all too low, as were all 7 at attractive centres.", "barriers": "Missed. The cross-sections' own had a value for only 11, which missed by 0.02 eV on average, or as much as their size. Of the 16 classical barriers on the curves, 8 were under 0.1 eV, and the rest were 0.12 to 2.3 eV. So a high barrier or a small cross-section here doesn't show that the real capture is slow."}, "known_error": "A random sample, of 69 levels of 25 defects, was repeated in HSE06 in a cell about twice as large, at one k-point. In gaps over 2 eV the levels moved by 0.3% of the gap on average, the relaxation energies by 1.5% of their mean and the barriers by 5% of theirs. In narrower gaps those were 1.3%, 7% and 27%, the last mostly in a few cases. Cross-sections typically moved under twofold, but at worst by over 10⁵ (in Ge). By the later, fuller set of those repeats, about one in nine distances between the minima, and one in seven Huang–Rhys factors, moved by 10% or more. Searching 26 crossings in all coordinates changed their barriers by about 20% of their mean, and lowered 5 by over 0.1 eV. In a small cell, VASP's HSE06 repeated 172 sums of the two relaxation energies to 0.3% of their mean in the wider gaps, and to 0.5% in the narrower. In one more it ended in another electronic state, and was 55% higher. A barrier that rests on an extended curve is rough. Searching 61 defects again, with three times the random moves, found a lower state at 7 of their 183 stable charges (4%).", "definitions": "Q is the mass-weighted distance along the straight line from the higher charge's minimum (x = 0) to the lower's (x = 1). A charge's relaxation energy is its energy at the other's structure above its own minimum. Its phonon energy is from the cell's curvature along Q about that minimum, and its Huang–Rhys factor counts the phonons in its relaxation. A barrier on the curves is the least classical energy at which the two states meet, with the carrier at its band's edge. Tunnelling or a crossing off the line can make a real activation energy far lower, and a repulsive centre's field adds to it. Marcus's is (released − λ)²/4λ, for the mean relaxation energy λ, where the two are within twofold. A capture is inverted if it releases more than the final charge's relaxation energy. Light's energies are vertical ones, between the level and that band's edge. They're given where they lie in the gap and both charges keep the carrier on the defect, and don't show that it glows. A width is at half height, for a Gaussian. It takes one vibration along the line for all those in the cell, and so is narrower than they would give wherever soft and stiff ones both take part. A cross-section is for direct capture by many phonons alone, into one final structure, and is the coefficient over √(3kT/m), with the density-of-states mass. It leaves out capture through excited or hydrogen-like states, other vibrations, Auger capture and light, so a real one can be far larger. The carrier is taken to be in its band, though many oxides trap holes by themselves. A host's atom between the sites, with an empty site beside it, has sometimes just swung aside by about 1 Å, with its bonds whole. A small v is a vacancy.", "notes_with_values_in_HSE06_unless_they_name_another_method": ["Some of these results are doubtful; see the notes after them."], "band_gap_eV": {"HSE06": 1.14, "DD-r²SCAN": 1.15, "HISS": 1.42, "r²SCAN": 0.77}, "level_above_valence_band_eV": {"HSE06": 0.82, "DD-r²SCAN": 0.82, "HISS": 0.98, "r²SCAN": 0.65}, "distance_between_the_minima_u½Å": {"HSE06": 1.42, "DD-r²SCAN": 1.39, "HISS": 1.48, "r²SCAN": 1.34}, "longest_move_of_an_atom_Å": {"HSE06": 0.08, "DD-r²SCAN": 0.08, "HISS": 0.08, "r²SCAN": 0.07}, "states": [{"charge": 0, "net_spin_μB": 4, "structure_in_HSE06": "One Au lies on a 4-fold site of Si, with 4 Si at 2.33 to 2.47 Å and 1 Mn at 2.54 Å. One Mn lies between the sites, with 9 Si at 2.50 to 2.77 Å and 1 Au at 2.54 Å. Those two atoms are 2.54 Å apart.", "relaxation_energy_eV": {"HSE06": 0.09, "DD-r²SCAN": 0.09, "HISS": 0.11, "r²SCAN": 0.06}, "phonon_energy_meV": {"HSE06": 20, "DD-r²SCAN": 20, "HISS": 20, "r²SCAN": 18}, "Huang_Rhys_factor": {"HSE06": 4.8, "DD-r²SCAN": 4.5, "HISS": 5.3, "r²SCAN": 3.2}}, {"charge": -1, "net_spin_μB": 5, "structure_in_HSE06": "One Au lies on a 4-fold site of Si, with 4 Si at 2.32 to 2.43 Å and 1 Mn at 2.52 Å. One Mn lies between the sites, with 9 Si at 2.51 to 2.75 Å and 1 Au at 2.52 Å. Those two atoms are 2.52 Å apart.", "relaxation_energy_eV": {"HSE06": 0.09, "DD-r²SCAN": 0.08, "HISS": 0.1, "r²SCAN": 0.07}, "phonon_energy_meV": {"HSE06": 19, "DD-r²SCAN": 19, "HISS": 20, "r²SCAN": 18}, "Huang_Rhys_factor": {"HSE06": 4.6, "DD-r²SCAN": 4.4, "HISS": 5.0, "r²SCAN": 3.8}}], "electron_capture": {"reaction": "Au_Si–Mn_i(0) + e⁻ → Au_Si–Mn_i(-1)", "centre": "neutral", "energy_released_eV": {"HSE06": 0.32, "DD-r²SCAN": 0.33, "HISS": 0.44, "r²SCAN": 0.12}, "barrier_on_the_curves_eV": {"HSE06": 0.18, "DD-r²SCAN": 0.21, "HISS": 0.4, "r²SCAN": 0.01}, "Marcus's_barrier_eV": {"HSE06": 0.15, "DD-r²SCAN": 0.17, "HISS": 0.28, "r²SCAN": 0.01}, "emitted_light_eV": {"HSE06": 0.24, "DD-r²SCAN": 0.25, "HISS": 0.34, "r²SCAN": 0.05}, "its_width_at_0_K_eV": {"HSE06": 0.1, "DD-r²SCAN": 0.09, "HISS": 0.1}, "absorbed_light_that_frees_the_carrier_eV": {"HSE06": 0.42, "DD-r²SCAN": 0.42, "HISS": 0.55, "r²SCAN": 0.18}, "doubts_on_the_cross_section": "In HSE06 the capture releases over three times its relaxation energy, where one vibration gives far too little, and other routes usually take over.", "direct_multiphonon_cross_section_at_300_K_cm²": {"HSE06": 2.3e-18, "DD-r²SCAN": 1.1e-18, "HISS": 1.9e-20, "r²SCAN": 1.5e-16}, "its_range_among_the_hybrids_in_decades": 2.1, "in_HSE06": {"coupling_eV_per_u½Å": 0.0023, "coupling_taken_at": "Au_Si–Mn_i(-1)", "Sommerfeld_factor_at_300_K": 1.0, "coefficient_at_300_K_cm³_per_s": 4.7e-11, "cross_section_cm²": {"150 K": 2.7e-19, "450 K": 7.3e-18}, "its_activation_energy_near_300_K_eV": 0.08}}, "hole_capture": {"reaction": "Au_Si–Mn_i(-1) + h⁺ → Au_Si–Mn_i(0)", "centre": "attractive", "energy_released_eV": {"HSE06": 0.82, "DD-r²SCAN": 0.82, "HISS": 0.98, "r²SCAN": 0.65}, "barrier_rests_on_an_extended_curve_in": "HSE06, DD-r²SCAN, HISS and r²SCAN", "barrier_on_the_curves_eV": {"HSE06": 1.39, "DD-r²SCAN": 1.51, "HISS": 1.83, "r²SCAN": 1.78}, "Marcus's_barrier_eV": {"HSE06": 1.44, "DD-r²SCAN": 1.56, "HISS": 1.88, "r²SCAN": 1.36}, "emitted_light_eV": {"HSE06": 0.72, "DD-r²SCAN": 0.73, "HISS": 0.88, "r²SCAN": 0.59}, "its_width_at_0_K_eV": {"HSE06": 0.1, "DD-r²SCAN": 0.1, "HISS": 0.11}, "absorbed_light_that_frees_the_carrier_eV": {"HSE06": 0.9, "DD-r²SCAN": 0.9, "HISS": 1.08, "r²SCAN": 0.72}, "doubts_on_the_cross_section": "In HSE06 the capture releases over three times its relaxation energy, where one vibration gives far too little, and other routes usually take over. An attractive centre often captures much faster through its hydrogen-like states.", "direct_multiphonon_cross_section_at_300_K_cm²": {"HSE06": "under 1e-24", "DD-r²SCAN": "under 1e-24", "HISS": "under 1e-24", "r²SCAN": "under 1e-24"}, "in_HSE06": {"coupling_eV_per_u½Å": 0.013, "coupling_taken_at": "Au_Si–Mn_i(0)", "Sommerfeld_factor_at_300_K": 6.9}}, "agreement_between_methods": {"the_level_lies": {"in the gap's upper half": "HSE06, DD-r²SCAN, HISS and r²SCAN"}, "the_lower_barrier_on_the_curves_is": {"the electron's": "HSE06, DD-r²SCAN, HISS and r²SCAN"}, "the_electron's_capture_is": {"inverted": "HSE06, DD-r²SCAN, HISS and r²SCAN"}, "the_hole's_capture_is": {"inverted": "HSE06, DD-r²SCAN, HISS and r²SCAN"}, "range_of_λ_among_the_hybrids_as_percent_of_its_mean": 18}, "atoms_in_HSE06": {"orbital_that_takes_the_carrier": "By Löwdin's projections at x = 0.5 and one k-point, which can make like atoms differ, it has 22% on Si4 (mostly p), 22% on Si3 (mostly p) and 10% on Au1 (mostly d), and 11% on the half of the atoms that is furthest from the defect.", "bonds_and_near_distances_that_change_most_Å_from_0_to_-1": ["Si10–Mn1 2.773 → 2.733", "Si4–Au1 2.468 → 2.431", "Si3–Au1 2.467 → 2.432", "Si11–Si3 2.367 → 2.332", "Si12–Si4 2.366 → 2.332", "Si3–Mn1 2.727 → 2.754"], "columns": "atom | place at x = 0, in Å from the defect's middle | move to x = 1, in Å | moments at x = 0 and 1, in μB", "nearest_atoms": ["Au1 | -0.73 0.73 -0.75 | 0.00 0.01 0.05 | -0.12 0.06", "Mn1 | 0.73 -0.73 0.75 | -0.01 0.01 0.01 | 3.95 3.99", "Si1 | -2.10 2.10 -2.05 | 0.02 -0.02 0.01 | -0.02 -0.01", "Si2 | 0.75 -0.75 -2.02 | -0.03 0.03 0.02 | 0.04 0.05", "Si3 | -2.00 -0.69 0.82 | -0.03 -0.03 -0.07 | -0.08 0.05", "Si4 | 0.69 2.00 0.82 | 0.03 0.03 -0.07 | -0.08 0.05", "Si5 | 2.15 0.73 2.21 | 0.00 0.04 -0.03 | 0.06 0.08", "Si6 | -0.73 -2.15 2.21 | -0.04 0.00 -0.03 | 0.06 0.08", "Si7 | 2.16 -2.16 -0.72 | -0.01 0.01 -0.01 | 0.08 0.08", "Si8 | 0.72 -3.46 0.75 | -0.01 0.01 0.00 | 0.04 0.04", "Si9 | 3.46 -0.72 0.75 | -0.01 0.01 0.00 | 0.04 0.04", "Si10 | 0.72 -0.72 3.52 | -0.01 0.01 -0.03 | 0.04 0.04", "Si11 | -3.32 -2.04 -0.60 | -0.05 -0.05 0.02 | -0.03 0.01", "Si12 | 2.04 3.33 -0.60 | 0.05 0.05 0.02 | -0.03 0.01"]}, "curves_in_HSE06": {"columns": "x | Q in u½Å | the cell's energy in eV above its own minimum, of Au_Si–Mn_i(0) | of Au_Si–Mn_i(-1). Brackets mark a point that the curve leaves out, as one charge's electrons are changing their state there or before it, and a dash one that wasn't obtained.", "points": ["-5.60 | -7.96 | 2.570 | –", "-4.00 | -5.69 | 1.381 | (1.958)", "-2.57 | -3.65 | 0.589 | 1.084", "-1.22 | -1.74 | 0.137 | 0.432", "0.00 | 0.00 | 0.000 | 0.089", "0.25 | 0.36 | 0.006 | 0.050", "0.50 | 0.71 | 0.023 | 0.022", "0.75 | 1.07 | 0.052 | 0.006", "1.00 | 1.42 | 0.093 | 0.000", "2.25 | 3.20 | (0.228) | 0.142", "3.56 | 5.07 | – | 0.603", "4.90 | 6.96 | – | 1.401", "6.30 | 8.95 | – | 2.599"]}, "host_crystal": {"primitive_cell_Å": ["0.0000 2.7221 -2.7221", "-2.7221 -2.7221 0.0000", "0.0000 2.7221 2.7221"], "supercell_matrix": [[-3, -6, -3], [-3, 0, 3], [-3, 0, -3]], "nearest_image_Å": 16.3, "means_over_directions_in_HSE06": {"optical_permittivity": 11.22, "static_permittivity": 11.2}, "masses_of_one_band_and_valley_in_HSE06": {"electron": {"density_of_states": 0.32, "harmonic_mean": 0.26}, "hole": {"density_of_states": 0.57, "harmonic_mean": 0.22}}}, "notes_on_the_results": {"notes_with_values_in_HSE06_unless_they_name_another_method": ["In r²SCAN the carrier changes its orbital on the defect between the minima. The curves keep to one orbital, so barriers beyond that change are less sure."]}, "run_times": ["HSE06 relaxation and search for lower electronic states in our DFT code, 3 runs (217 atoms): 40 to 45 s each on one H100.", "HSE06 in our DFT code: both charges' relaxations, the points of both curves, and the searches for lower electronic states (217 atoms): 391 s on one H100.", "HSE06 relaxation of the perfect supercell, and band edges in the primitive cell, in our DFT code (216 atoms): 15 s on one H200.", "HSE06 electron–phonon couplings with the band edges in our DFT code (217 atoms): 398 s on one H100.", "DD-r²SCAN in our DFT code: both charges' relaxations, the points of both curves, and the searches for lower electronic states (217 atoms): 914 s on one H100.", "DD-r²SCAN relaxation of the perfect supercell, and band edges in the primitive cell, in our DFT code (216 atoms): 21 s on one H100.", "HISS in our DFT code: both charges' relaxations, the points of both curves, and the searches for lower electronic states (217 atoms): 789 s on one H100.", "HISS relaxation of the perfect supercell, and band edges in the primitive cell, in our DFT code (216 atoms): 27 s on one H200.", "r²SCAN in our DFT code: both charges' relaxations, the points of both curves, and the searches for lower electronic states (217 atoms): 5,474 s on 32 vCPUs (AMD EPYC 9755).", "r²SCAN relaxation of the perfect supercell, and band edges in the primitive cell, in our DFT code (216 atoms): 62 s on 32 vCPUs (AMD EPYC)."]}